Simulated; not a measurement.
{"formula": "Mn2Ge", "space_group": "I4/mmm", "property": "electric field gradients and quadrupole couplings", "method": {"name": "r²SCAN", "program": "dft", "known_error": "In our tests on 74 crystals, none a known magnet or with a U, 83 quadrupole couplings lay typically 10% from the measured ones, but small ones can be far off, and in four salts with nearly degenerate d orbitals Fe's Mössbauer splittings were mostly 1.6 to 3 times too large."}, "notes": ["The gradients are for atoms at rest. Vzz is the tensor's principal value of largest size. A coupling is the size of eQVzz/h, for the isotope's tabulated quadrupole moment Q (Stone, IAEA, INDC(NDS)-0833, 2021). A site's number counts its element's sites in the structure's order.", "The remaining notes are on the crystal's structure and ground state.", "r²SCAN can give a metal moments that are too large, or that the real one lacks, and can choose the wrong order.", "r²SCAN's large moments on Mn made several metals' volumes over 5% too large in our tests."], "caution": "Some of these results are doubtful; see the notes after them.", "values": {"sites": {"Mn1": {"Vzz_1e21_V_per_m2": 3.94, "asymmetry": 0.47, "Vzz_axis": "along c", "isotope": "55Mn", "quadrupole_coupling_size_MHz": 31.4, "highest_NQR_line_MHz": 9.06}, "Mn2": {"Vzz_1e21_V_per_m2": -5.19, "asymmetry": 0.0, "Vzz_axis": "along c (towards a neighbouring Ge)", "isotope": "55Mn", "quadrupole_coupling_size_MHz": 41.4, "highest_NQR_line_MHz": 12.4}, "Ge": {"Vzz_1e21_V_per_m2": -3.55, "asymmetry": 0.0, "isotope": "73Ge", "quadrupole_coupling_size_MHz": 16.8, "highest_NQR_line_MHz": 2.8}}}, "structure": {"cell": {"a": 3.724, "c": 12.814}, "sites": [["Mn", "4c", 0, 0.5, 0], ["Mn", "4e", 0, 0, 0.1666], ["Ge", "4e", 0, 0, 0.3649]], "relaxed_in": "r²SCAN", "starting_structure": "a calculated one from the Alexandria database"}, "ground_state": {"method": "r²SCAN", "program": "dft", "energy_above_hull_meV_per_atom": 25, "magnetic_order": "ferrimagnetic"}, "notes_on_the_results": {"notes": ["By Löwdin's projections, Mn1's d orbitals hold 5.82 electrons, and dxy + dx²−y² − (dxz + dyz)/2 − dz² is +0.19, with z along the axis of Vzz; Mn2's d orbitals hold 5.57 electrons, and dxy + dx²−y² − (dxz + dyz)/2 − dz² is −0.13, with z along the axis of Vzz. These counts move charge from anions to cations, so they compare only between sites with like neighbours, and to about 0.03 electron. A positive imbalance makes Vzz more positive, but uneven p orbitals, which aren't counted, often outweigh it.", "At Ge, a coarser mesh of k-points may change the gradient by up to a quarter, or by 0.04 × 10²¹ V/m² where it is small.", "The gradients are those of the magnetic state, whose order, uneven filling of the orbitals or slight distortion can give a site a gradient or an asymmetry that the structure's symmetry forbids. Where it makes a site's atoms differ, the largest is given. Vzz runs from −5.19 to −1.17 at Mn2 and from −3.55 to −3.33 at Ge. An NQR line leaves out the hyperfine field of that order, which would split it.", "The remaining notes are on the crystal's structure and ground state.", "Another structure of this formula, one built by analogy with a form of Ni₂Ge, in space group Pnma, lies 11 meV per atom below the crystal.", "In its magnetic order, a distortion shifts atoms by up to 0.02 Å, which is averaged out in the structure that is given."]}, "run_times": {"this_property": ["r²SCAN single point with electric field gradients, 2 runs (6 atoms, spin-polarised): 47 s (2,304 k-points) and 75 s (4,608 k-points) on 16 vCPUs (AMD EPYC).", "r²SCAN single point (6 atoms, 1,024 k-points, spin-polarised): 2.0 min on 4 vCPUs (AMD EPYC).", "Together these used 41 vCPU-minutes."]}}